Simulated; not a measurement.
{"formula": "Ti8O2N3", "space_group": "C2/m", "property": "optical response and colour of a metal", "method": {"name": "r²SCAN", "program": "dft", "known_error": "In our tests on 21 metals, its reflectance near 633 nm missed the measured one by 4 percentage points in the median, but by 19 to 28 in copper, TiN and AuAl₂, and in an earlier test by 38 in VN."}, "notes": ["The spectrum is that of independent particles, without local fields or spin–orbit coupling. The free electrons' damping isn't calculated, but taken as 0.1 eV. The transitions between bands are smeared by 0.1 eV, and their lifetimes, which would smooth peaks and dips, are left out.", "A reflectance is a flat surface's at normal incidence, and the colour is that of its mirror reflection in daylight. They and ε are means over polarisations. The film is free-standing and has that mean ε, and the sunlight is AM1.5G. The sphere is far smaller than the wavelength, and a value for a range is a mean over photon energy.", "The lowest plasmon is taken as the first energy at which ε₁ rises through zero with an ε₂ under 2, or under 5 if that zero is sharp. The strongest peak of energy loss can lie far higher. Over 8 eV ε₁ often grazes zero, so the plasmon can be many eV wide, and another zero could have counted. Its energy hasn't been tested against measurement."], "structure": {"cell": {"a": 10.31, "b": 5.907, "c": 5.215, "beta": 110.46}, "sites": [["Ti", "4i", 0.122, 0, 0.754], ["Ti", "4i", 0.3768, 0, 0.2635], ["Ti", "8j", 0.1193, 0.2503, 0.2472], ["O", "4i", 0.2486, 0, 0.5014], ["N", "2a", 0, 0, 0], ["N", "4h", 0, 0.2463, 0.5]], "relaxed_in": "r²SCAN", "starting_structure": "a calculated one from the Alexandria database"}, "values": {"unscreened_plasma_energy_of_free_electrons_eV": 2.6, "least_unscreened_plasma_energy_over_polarisations_eV": 2.26, "polarisation_of_plasmon_and_onset": "in the direction in which the crystal conducts best", "lowest_plasmon_eV": 14.29, "interband_onset_eV": null, "reflectance_percent": {"450 nm": 58, "550 nm": 59, "633 nm": 60, "650 nm": 61}, "permittivity_at_633_nm": {"ε1": -4.4, "ε2": 25}, "interband_ε2": {"0.5 eV": 78, "0.75 eV": 47, "1 eV": 34, "1.25 eV": 32, "1.5 eV": 31, "2 eV": 24, "3 eV": 12, "5 eV": 5.8}, "plasmonic_quality_−ε1/ε2_at_633_nm": 0.18, "colour_CIELAB": {"L*": 82, "a*": -1, "b*": 1, "C*": 1}, "sunlight_absorbed_by_an_opaque_piece_percent": 39, "daylight_through_a_10_nm_film_percent": 20, "width_of_hyperbolic_range_eV": 0.0, "absorption_of_a_small_sphere_in_water_um2_per_um3": {"400 to 700 nm": 16, "700 to 1350 nm": 4.4}, "mean_interband_ε2_from_800_to_2500_nm": 40}, "ground_state": {"method": "r²SCAN", "program": "dft", "energy_above_hull_meV_per_atom": 73, "magnetic_order": "none"}, "notes_on_the_results": {"notes": ["The free electrons' plasma energy is 2.60 eV (3.0 along b, 2.5 at 35° from a and 2.3 at 15° from c). The plasmon is given for light polarised in the direction in which the crystal conducts best. That polarisation's ε₁ first rises through zero at 0.96 eV, but with an ε₂ of 39 that is too damped to count as a plasmon. The lowest zero that is sharp, or has little loss, is the plasmon at 14.29 eV.", "For light polarised in the direction in which the crystal conducts best, the ε₂ of the transitions between bands is already over 1 at 0.3 eV, the lowest energy that is looked at, so no onset is given. A clear window, in which it stays under 1 just above the plasmon, is looked for only where the plasmon lies under 5 eV.", "At 633 nm, depending on the polarisation, the reflectance runs from 59 to 63%, a contrast of 5 points by the unrounded values.", "The absorption of a small sphere of it in water has no strong, clear peak between 0.5 and 5 eV, but rises to 62 μm² per μm³ by 5 eV. The sphere's plasmon needs ε₁ near −3.5 and a small ε₂.", "From 5.18 eV to 6.57 eV, ε₁ is negative for one polarisation and positive for another, and that is the widest of several such stretches. But to count as hyperbolic it has to be larger in size than ε₂ in both, and no such range is 0.05 eV wide. Within that stretch it comes nearest at 6.08 eV, where ε is −0.88 + 5.8i perpendicular to the bc plane and 1.8 + 6.3i along b."]}, "run_times": {"this_property": ["r²SCAN single point with independent-particle optics (13 atoms, 432 k-points, 89 empty bands): 10 min on 16 vCPUs (AMD EPYC)."]}}